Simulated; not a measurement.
{"material": "amorphous Ge₃₂Se₆₃S₅", "nominal_atomic_percent": {"Ge": 32.0, "S": 5.0, "Se": 63.0}, "how_its_cells_were_made": "A learned potential (a NEP) cooled 6 melts of about 100 atoms (starting temperature 1200 K) at 0.7 K/ps, under 0.3 GPa, and another, PET-MAD, annealed them. VASP, in r²SCAN+rVV10 without spin, then relaxed each glass's atoms and volume at 0 K. The melts were cooled under a load, which was chosen to bring six trial glasses near their measured densities. So fast a quench leaves more disorder than a real glass has, and the composition may really crystallise or unmix.", "cell": "Number 4 of 6. One cell's values scatter about the glass's.", "atoms_in_the_cell": {"Ge": 32, "S": 5, "Se": 63}, "structure": {"method": "A learned potential's quench, last relaxed in r²SCAN+rVV10 by our DFT code.", "cubic_cell_side_angstrom": 14.429, "positions_angstrom": {"Ge": [[2.18, 6.03, 10.21], [13.22, 1.43, 3.55], [13.54, 13.29, 7.83], [0.86, 1.05, 6.66], [5.98, 8.38, 3.97], [10.75, 13.94, 9.77], [12.74, 9.76, 3.06], [12.42, 9.56, 8.53], [4.63, 3.43, 10.87], [3.73, 0.43, 8.78], [7.58, 5.43, 4.22], [10.25, 6.73, 9.42], [9.32, 8.71, 12.56], [8.04, 1.63, 13.48], [3.53, 11.28, 7.73], [9.49, 10.9, 10.31], [6.7, 10.4, 13.32], [0.13, 10.39, 0.13], [1.66, 5.29, 1.93], [13.32, 6.61, 8.62], [8.02, 5.22, 11.64], [1.56, 7.12, 13.12], [3.63, 8.18, 5.79], [0.11, 2.47, 0.25], [6.95, 13.63, 3.82], [7.37, 2.46, 4.85], [11.54, 0.97, 12.36], [5.95, 12.79, 6.96], [2.93, 11.64, 14.09], [5.77, 13.58, 0.43], [10.26, 0.83, 4.02], [9.42, 8.55, 3.68]], "S": [[8.75, 12.96, 10.17], [7.58, 9.78, 3.35], [5.76, 1.0, 4.37], [3.9, 13.59, 13.65], [7.68, 12.52, 5.62]], "Se": [[8.08, 8.87, 0.11], [1.03, 11.5, 12.64], [4.74, 4.41, 13.05], [0.07, 2.68, 5.12], [13.95, 4.64, 1.09], [2.9, 3.24, 2.13], [6.41, 1.41, 0.8], [3.19, 1.55, 10.84], [9.17, 1.5, 6.03], [2.5, 2.53, 14.37], [12.76, 8.04, 6.76], [8.94, 13.87, 2.61], [14.02, 8.14, 13.95], [12.41, 10.95, 0.97], [8.98, 3.78, 13.3], [2.67, 8.11, 11.25], [10.87, 10.48, 12.19], [6.88, 0.78, 11.6], [6.01, 6.26, 12.38], [1.05, 5.85, 8.15], [4.15, 5.07, 9.25], [10.47, 1.78, 10.39], [7.57, 9.5, 11.02], [5.37, 12.45, 2.48], [13.36, 2.49, 12.59], [12.38, 13.35, 11.4], [10.1, 10.07, 8.22], [4.53, 9.8, 13.87], [13.07, 8.22, 10.37], [14.26, 0.9, 8.8], [0.51, 13.25, 5.91], [12.46, 7.39, 2.84], [3.04, 5.92, 5.27], [13.94, 11.31, 9.1], [5.78, 10.92, 8.41], [0.9, 5.12, 11.98], [6.2, 6.45, 2.63], [10.08, 0.5, 14.17], [9.17, 6.83, 5.33], [2.6, 12.81, 9.34], [2.97, 6.8, 0.59], [3.83, 9.3, 3.71], [1.82, 11.01, 1.71], [10.16, 6.56, 12.12], [0.25, 10.22, 4.11], [1.04, 6.15, 4.07], [10.81, 10.33, 4.36], [11.82, 4.86, 9.0], [10.36, 7.42, 1.79], [2.28, 9.27, 7.47], [6.07, 0.33, 8.28], [3.92, 12.55, 5.77], [12.15, 13.9, 4.37], [6.45, 4.3, 5.99], [8.18, 3.56, 2.89], [8.13, 5.44, 9.32], [14.27, 0.55, 1.6], [5.94, 7.85, 6.3], [11.2, 13.55, 7.48], [7.56, 12.56, 13.62], [3.08, 1.73, 6.9], [6.89, 2.78, 10.35], [11.31, 2.72, 3.02]]}}, "density": {"method": "The volume that VASP's r²SCAN+rVV10 gave after the learned potential's quench.", "known_error": "It was about 4% under the measured density in 32 chalcogenide glasses and films.", "g_per_cm3": 4.12}, "thermal_conductivity": {"method": "Calculated by the harmonic theory of Allen and Feldman, in r²SCAN+rVV10 without spin, by our plane-wave PAW DFT code. That relaxed the cell's atoms again at its volume, to 0.003 eV/Å, and found its force constants by perturbation theory, at 300 eV and Γ. They were interpolated to 4×4×4 wavevectors, with the long-ranged forces of the Born charges. A mode's diffusivity sums its couplings to the others by the heat flux, and we gave that sum's delta function a Gaussian's standard deviation of 0.44 meV, which is four spacings of the lower half of the modes. The modes have Bose–Einstein statistics, and the structure is frozen at every temperature. Anharmonicity, the long free paths of sound waves, any electrons' heat and a film's interfaces are left out.", "known_error": "It usually reads low, and it failed its check on changes. For about 35 chalcogenide glasses and films at room temperature, it gave a median of about 0.75 of the measured value, and 0.6 to 1.15 for eight in ten. Most bulk selenides read about 0.7, as did Ge₂Sb₂Te₅, the best-measured film, while one laboratory's films and two Te-rich glasses mostly read high. It followed the changes among bulk Ge–Ga–Se glasses, but among like tellurides it did worse than assuming none. Other temperatures are unchecked, and many such glasses soften or crystallise below 600 K.", "at_300_k_w_per_m_k": 0.155, "along_x_y_and_z_at_300_k_w_per_m_k": [0.183, 0.17, 0.112], "by_temperature_w_per_m_k": {"100 K": 0.134, "150 K": 0.145, "200 K": 0.15, "250 K": 0.153, "300 K": 0.155, "400 K": 0.156, "500 K": 0.157, "600 K": 0.158}}, "dielectric_response": {"method": "Perturbation theory in r²SCAN+rVV10 by our DFT code, on one shifted k-point, with the ions' part from the harmonic modes at Γ. One soft mode can dominate that part in a cell.", "known_error": "These weren't checked against measurements, and defect levels in a quenched cell's gap can inflate them. In 99 chalcogenide cells the electronic constant was a median 6% above that of a method in VASP, and the static one 9%. In this cell, the program warned that the k-points may be too few for this response.", "electronic_dielectric_constant": 6.37, "static_dielectric_constant": 9.6, "mean_born_charges_e": {"Ge": 2.4, "S": -1.5, "Se": -1.1}}, "run_times": ["r²SCAN+rVV10 relaxation, perturbation theory with a field and Allen–Feldman sums in our DFT code (100 atoms): 939 s on 16 vCPUs (AMD EPYC)."]}